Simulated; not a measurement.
{"formula": "Rb2PaPu2Se6", "space_group": "C2/m", "property": "band gap", "method": {"name": "HSE06, without phonons or spin–orbit coupling", "program": "dft", "known_error": "We have no test on such magnets, and in our tests on four magnetic dioxides of actinides HSE06 missed the measured gap by 0.3 eV on average."}, "notes": ["Whether the gap is direct is judged in the zone of the magnetic cell, which is twice as large as the crystal's primitive cell and folds its bands.", "Spin–orbit coupling, which is left out, splits a partly filled f shell, and may change this gap markedly.", "The remaining notes are on the crystal's structure and ground state.", "Few compounds of Pa have been made, so a missing competing phase is likelier than usual.", "A partly filled 5f shell has several states in r²SCAN, and a calculation can end in one that is up to 0.1 eV per atom above the lowest, with another gap and another ranking of the magnetic orders.", "The ground state's moments on protactinium and plutonium are the spins alone, without the orbital moments that spin–orbit coupling brings. The real moments on protactinium and plutonium, and their order, may be quite different, or they may vanish.", "r²SCAN puts the filled 5f levels of protactinium and plutonium too high and the empty ones too low, so the real gap may be much wider than r²SCAN's.", "r²SCAN+rVV10 can choose the wrong magnetic order, or give one to a crystal that really has none."], "caution": "The crystal's structure or ground state is in some doubt; see the notes after the results.", "values": {"band_gap_eV": 2.22, "gap_type": "indirect, but nearly direct", "least_direct_gap_eV": 2.23, "band_gap_with_spin_orbit_eV": null}, "structure": {"cell": {"a": 7.408, "b": 12.714, "c": 8.37, "beta": 107.3}, "sites": [["Rb", "4g", 0, 0.1688, 0], ["Pa", "2c", 0, 0, 0.5], ["Pu", "4h", 0, 0.334, 0.5], ["Se", "4i", 0.2592, 0, 0.3045], ["Se", "8j", 0.2292, 0.1637, 0.6957]], "relaxed_in": "r²SCAN+rVV10", "starting_structure": "a calculated one from the Alexandria database"}, "ground_state": {"method": "r²SCAN+rVV10", "program": "dft", "energy_above_hull_meV_per_atom": 14, "band_gap_eV": 0.21, "band_gap_with_spin_orbit_eV": 0.2, "magnetic_order": "antiferromagnetic"}, "notes_on_the_results": {"notes": ["HSE06 with spin–orbit coupling isn't set up here for magnets. The change that the coupling makes in r²SCAN+rVV10 would leave a gap of 2.21 eV, but what it does to this partly filled shell there needn't hold in HSE06.", "The remaining notes are on the crystal's structure and ground state.", "The ground state's band edges weren't searched for again with spin–orbit coupling, so its gap with that may be too wide."]}, "run_times": {"this_property": ["HSE06 single point with band energies, 2 runs (22 atoms, 12 k-points, bands at 7 k-points, spin-polarised): 25 to 35 min each on 32 vCPUs (Intel Xeon).", "PBEsol+U single point, 2 runs (22 atoms, 4 k-points, spin-polarised): 28 s to 4.7 min each on 4 vCPUs (Intel Xeon).", "PBEsol+U search for the lowest filling of the orbitals (22 atoms, 4 k-points, spin-polarised, light settings): 7.1 min on 4 vCPUs (Intel Xeon).", "Together these used 33 vCPU-hours."]}}